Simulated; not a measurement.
{"property": "formation energy and charge levels of a defect in a 2D semiconductor or insulator", "host": "monolayer WSe₂ (2H)", "formula": "WSe2", "defect": "an interstitial of Ag inside the layer", "symbol": "Ag_i", "series": ["Interstitials in monolayer WSe₂, with what is put in changing", "Monolayers with Ag as an interstitial, with the host changing"], "method": "Plane-wave PAW DFT, on a free-standing monolayer that repeats only in its plane, with no symmetry and no vibrations. r²SCAN+rVV10 made 10 rough relaxations in a cell of 48 sites at one k-point, from different sites, and from the lowest neutral shapes among 120 relaxations in a learned potential. The search had no starts from the learned potential PET-MAD. In 3,051 other cases its starts gave a neutral form over 0.1 eV (4% of a typical gap) below the other first starts' in 1.0%, and such a form of another defect in 2.4%. That test covered only neutral states.", "no_result": "No interstitial was found, since from every start the neutral atom came out of the layer or displaced another. In the lowest of their ends: One Ag lies 2.18 Å beyond the sheet's outer plane of atoms, in a hollow, with 3 Se at 2.85 and 2.90 (×2) Å.", "run_times": ["r²SCAN+rVV10 single point (48 atoms): 18 s on 4 vCPUs (AMD EPYC).", "r²SCAN+rVV10 rough relaxations of the search, up to eight in turn, in the DFT code, 2 runs (49 atoms): 238 to 2,441 s each on 4 vCPUs (AMD EPYC 9755).", "relaxations with a learned potential, and not DFT (49 atoms): 7 s on one shared H100."]}